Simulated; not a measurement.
{"formula": "Ba3CoNb2O9", "space_group": "P-3m1", "property": "relaxed structure and formation energy", "method": {"name": "r²SCAN+U (U = 2.3 eV on Co)", "program": "dft", "known_error": "On oxides and halides with a U in our tests, it missed measured formation enthalpies by 0.03 eV per atom and volumes by 1% on average."}, "notes": ["A learned potential took the relaxation's first steps, and DFT finished it. No distortion of lower symmetry was looked for, except any that an order of spins or orbitals brings, so the crystal may be unstable against one.", "The hull is built from a list of measured and predicted phases of these elements, in the same method. Most of those were relaxed by a learned potential and then loosely by DFT, which in a few left the potential's cell as it was.", "The energies of the metals with a U, and of O₂, F₂ and Cl₂, each have a shift that is fitted to measured formation enthalpies.", "A label such as Ba1 counts that element's sites, in the structure's order.", "The formation energy is relative to bcc Ba, Co's fitted energy, bcc Nb and O₂'s fitted energy.", "Our list of phases has no other structure of this formula, so none was compared.", "Its gap is called direct or indirect in the zone of the magnetic cell, which is twice as large as the crystal's primitive cell and folds its bands.", "In our tests on oxides, the gap in r²SCAN with a U missed measured ones by 0.5 eV on average, and was about as often too wide as too narrow.", "r²SCAN+U can choose the wrong magnetic order, or give one to a crystal that really has none."], "caution": "Some of these results are doubtful; see the notes after them.", "values": {"formation_energy_eV_per_atom": -3.058, "energy_above_hull_meV_per_atom": 0, "band_gap_eV": 2.52, "gap_is_direct": false, "least_direct_gap_eV": 2.7, "density_g_per_cm3": 6.45, "volume_Å3_per_atom": 13.74, "magnetic_order": "antiferromagnetic", "kind_of_order_is_decided_in_this_method": true, "net_moment_μB_per_formula_unit": 0.0, "dimensions_of_bonding": 3, "is_polar": false, "nearest_neighbours_Å": {"Nb–O": 1.92, "Co–O": 2.13, "Ba–O": 2.88}, "neighbours": {"Ba1": "12 O (6 at 2.88 and 6 at 2.89 Å) [BaO₁₂ cuboctahedron]", "Ba2": "12 O (6 at 2.89 and 6 at 2.91 Å) [BaO₁₂ cuboctahedron]", "Co": "6 O at 2.13 Å [CoO₆ octahedron]", "Nb": "6 O (3 at 1.92 and 3 at 2.09 Å) [NbO₆ octahedron]", "O1": "2 Nb at 2.09 Å (180° apart) and 4 Ba (2 at 2.89 and 2 at 2.91 Å)", "O2": "1 Nb at 1.92 Å, 1 Co at 2.13 Å (Nb–O–Co 177°) and 4 Ba (1 at 2.88, 2 at 2.89 and 1 at 2.91 Å)"}, "shortest_distances_of_other_pairs_Å": {"Ba–Nb": 3.46, "Ba–Co": 3.54}, "lowest_mixture_of_other_formulas": [{"formula": "Ba8CoNb6O24", "space_group": "P-3m1", "share_of_atoms": 0.867, "formation_energy_eV_per_atom": -3.209, "structure_is_from": "the Materials Project"}, {"formula": "BaCoO2", "space_group": "P3_121", "share_of_atoms": 0.089, "formation_energy_eV_per_atom": -2.089, "structure_is_from": "the Materials Project"}, {"formula": "CoO", "space_group": "P6_3mc", "share_of_atoms": 0.044, "formation_energy_eV_per_atom": -1.233, "structure_is_from": "the Materials Project"}], "energy_above_that_mixture_meV_per_atom": -36}, "measured": ["The measured magnetic order is antiferromagnetic, with moments at 120° to each other, at low temperature (Lee et al., Physical Review B, 2014).", "The measured Néel temperature is 1.39 K, the upper of two successive transitions, by heat capacity, on a powder (Yokota et al., arXiv:1406.5787, 2014).", "The measured static permittivity is 31, by microwave measurement, on a ceramic (Wu, thesis, 2009).", "A real order can be non-collinear, or repeat over a longer distance than any of the few arrangements that are calculated.", "Measured: saturation moment per atom 0.1 μB (powder, in a saturating field, 0.5 K, SQUID magnetometry)."], "structure": {"cell": {"a": 5.784, "c": 7.114}, "sites": [["Ba", "1a", 0, 0, 0], ["Ba", "2d", "1/3", "2/3", 0.3357], ["Co", "1b", 0, 0, 0.5], ["Nb", "2d", "1/3", "2/3", 0.8227], ["O", "3e", 0.5, 0, 0], ["O", "6i", 0.1722, 0.8278, 0.6753]], "relaxed_in": "r²SCAN+U (U = 2.3 eV on Co)", "before_relaxation": {"source": "a calculated one from the Materials Project", "space_group": "P-3m1", "cell": {"a": 5.862, "c": 7.191}, "sites": [["Ba", "1a", 0, 0, 0], ["Ba", "2d", "1/3", "2/3", 0.335], ["Co", "1b", 0, 0, 0.5], ["Nb", "2d", "1/3", "2/3", 0.8222], ["O", "3e", 0.5, 0, 0], ["O", "6i", 0.1713, 0.8287, 0.6744]]}}, "notes_on_the_results": {"notes": ["The lowest orders that were compared lie within 1 meV per magnetic atom of each other, so in this method the crystal would order only below about 10 K, if at all, unless other pairs of spins couple more strongly.", "The CoO in the mixture lies 4 meV per atom below its usual form, which is in space group Fm-3m (COD 1533087).", "The relaxed crystal is itself among the listed phases, one from the Materials Project, and the Materials Project or the COD lists a sample in its space group.", "Occupations of the d shells' natural orbitals, out of 1 for each spin, with U = 2.3 eV on Co: Co, majority 1.00, 0.99 × 4 and minority 0.99 × 2, 0.11 × 2, 0.04.", "The electrons with a U may settle in several states, and this is the lowest that a search found in this cell."]}, "run_times": {"relaxation_and_ground_state": ["r²SCAN+U single point, 8 runs: from 6 s (15 atoms, 4×4×4 k-mesh, light settings) to 21 s (15 atoms, 4×4×4 k-mesh, spin-polarised) on 4 vCPUs (AMD EPYC), summing to 1.8 min.", "r²SCAN+U single point, 5 runs (spin-polarised): from 12 s (30 atoms, 32 k-points, light settings) to 31 s (30 atoms, 144 k-points) on 16 vCPUs (AMD EPYC), summing to 85 s.", "r²SCAN+U search for the lowest filling of the orbitals, 2 runs (spin-polarised, light settings): 10 s (30 atoms, 9 k-points) and 18 s (15 atoms, 18 k-points) on 4 vCPUs (AMD EPYC).", "r²SCAN+U relaxation (15 atoms, 4×4×4 k-mesh, spin-polarised, 7 steps): 61 s on 16 vCPUs (Intel Xeon).", "r²SCAN+U single point with band energies, 2 runs (30 atoms, 144 k-points, spin-polarised): 27 s (bands at 27 k-points) and 52 s (bands at 74 k-points) on 16 vCPUs (AMD EPYC).", "Together these used 69 vCPU-minutes."]}}